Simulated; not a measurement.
{"formula": "NaSr3Y(PO4)3F", "space_group": "P-3", "property": "band gap", "method": {"name": "HSE06, without phonons or spin–orbit coupling, but for the values that name the coupling", "program": "dft"}, "notes": ["HSE06's band edges were sought on its k-mesh, at points where the ground state's bands lie at or near their edges, and where its own levels pointed to a narrower gap. So a place that symmetry doesn't fix is usually taken from those bands, and is only rough.", "Coordinates of k are in the reciprocal axes of the conventional cell."], "structure": {"cell": {"a": 9.524, "c": 7.118}, "sites": [["Na", "2d", "1/3", "2/3", 0.0241], ["Sr", "6g", 0.0218, 0.2595, 0.2397], ["Y", "2d", "1/3", "2/3", 0.5241], ["P", "6g", 0.031, 0.407, 0.7386], ["O", "6g", 0.0438, 0.3035, 0.8953], ["O", "6g", 0.1075, 0.3803, 0.5595], ["O", "6g", 0.1332, 0.5907, 0.7766], ["O", "6g", 0.1489, 0.6446, 0.2873], ["F", "2c", 0, 0, 0.2888]], "relaxed_in": "r²SCAN", "starting_structure": "a calculated one from the Materials Cloud three-dimensional crystals database, as copied in the data set Massive Atomic Diversity"}, "values": {"band_gap_eV": 7.28, "gap_type": "indirect", "valence_top_at": "near k = (0.64, −0.33, 0.19)", "conduction_bottom_at": "Γ", "least_direct_gap_eV": 7.32, "least_direct_gap_at": "Γ", "band_gap_with_spin_orbit_eV": 7.28}, "ground_state": {"method": "r²SCAN", "program": "dft", "energy_above_hull_meV_per_atom": 0, "band_gap_eV": 6.2, "magnetic_order": "none"}, "notes_on_the_results": {"notes": ["Spin–orbit coupling doesn't change the gap in r²SCAN on this structure, and so is taken not to change HSE06's."], "on_the_method": {"known_error": "In our tests on 19 crystals other than halides to which it gave over 6 eV, HSE06 missed the measured gap, mostly an edge of absorption, by 0.65 eV on average, and was usually too narrow."}}, "run_times": {"this_property": ["HSE06 single point with band energies (42 atoms, 12 k-points, bands at 3 k-points): 50 s on 16 vCPUs (AMD EPYC).", "r²SCAN+SOC single point with band energies (42 atoms, 24 k-points, with a search for the band edges over many further k-points): 44 s on 16 vCPUs (AMD EPYC).", "Together these used 25 vCPU-minutes.", "Of these, the runs added for a study of the band edges with spin–orbit coupling (methods run: r²SCAN+SOC) used 12 vCPU-minutes.", "A calculation may also rest on runs that weren't added for it."]}}